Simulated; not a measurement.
{"series": "A free film of a compound in the phase monoclinic (P2₁/c) with (010) faces, 6 layers of cations thick, in a 2×1 cell, at its crystal's own lattice, bare", "what_changes": "the compound", "about": "These values are gathered from the members' own records, and the series may have further members that aren't given here. A pair of members is compared in the methods that have both. The methods disagree on it if two put it in opposite orders, each by more than any stated margin, and it's otherwise too close to tell if one is within that margin. Signs are counted likewise. A percentage is null where the mean size is within the margin. Agreement between methods doesn't show that they're right.", "quantities": [{"quantity": "the mean surface energy of its two faces, in J/m²", "methods_and_checks": ["Single points, in VASP unless another code is named, on r²SCAN+rVV10 structures that the learned potential PET-MAD searched, at 0 K with static nuclei. One-shot HSE06 is HSE06's energy and levels on r²SCAN+rVV10's orbitals, without self-consistency. r²SCAN+rVV10's bare surface energies, as means over Wulff shapes, against 17 measured on oxides, nearly all by calorimetry on powders: 28% off on average (our mark is 25%), and 7 are too large in size; the changes between them are 79% off (mark 50%), and 37 of 49 go the right way. This missed our marks. The measurements disagree too: monoclinic ZrO2 has 3.45 J/m² by its heat of solution (Radha et al., 2009), and 1.93 by that of adsorbing water (Drazin and Castro, 2015). r²SCAN+rVV10's shifts of the outer atoms, against 18 from diffraction on TiO2, Al2O3, MgO and ZnO: 64% off on average (our mark is 40%), and 12 are too large in size; 16 of 18 have the right sign. This missed our marks. A search with twice the effort, from another seed, found a lower form, by over 0.02 J/m², in 0 of 40 bare films that keep their phase. The largest gain was 0.00 J/m², or 0% of their mean surface energy. The records give the forms so found, but a film with no such start may have missed as much."], "members": [{"member": "HfO2", "r²SCAN+rVV10": 1.795, "r²SCAN": 1.563, "PBEsol": 1.478, "LDA": 1.732, "one-shot HSE06": 1.428, "HSE06": 1.426}, {"member": "ZrO2", "r²SCAN+rVV10": 1.602, "r²SCAN": 1.387, "PBEsol": 1.331, "LDA": 1.581, "one-shot HSE06": 1.295, "HSE06": 1.296}, {"member": "Hf0.5Zr0.5O2", "r²SCAN+rVV10": 1.688, "r²SCAN": 1.464, "PBEsol": 1.396, "LDA": 1.648, "one-shot HSE06": 1.356, "HSE06": 1.355}], "agreement": {"margin": 0.02, "all methods": {"on_each_member's_sign": {"agree": 3, "disagree": 0}, "on_each_pair's_order": {"agree": 3, "disagree": 0}}, "r²SCAN against r²SCAN+rVV10": {"on_each_member's_sign": {"agree": 3, "disagree": 0}, "on_each_pair's_order": {"agree": 3, "disagree": 0}, "mean_difference": -0.224, "mean_absolute_difference_as_percent_of_the_mean_size": 13.2, "mean_absolute_difference_in_changes_between_members_as_percent_of_their_mean_size": 8.8}, "PBEsol against r²SCAN+rVV10": {"on_each_member's_sign": {"agree": 3, "disagree": 0}, "on_each_pair's_order": {"agree": 3, "disagree": 0}, "mean_difference": -0.293, "mean_absolute_difference_as_percent_of_the_mean_size": 17.3, "mean_absolute_difference_in_changes_between_members_as_percent_of_their_mean_size": 23.8}, "LDA against r²SCAN+rVV10": {"on_each_member's_sign": {"agree": 3, "disagree": 0}, "on_each_pair's_order": {"agree": 3, "disagree": 0}, "mean_difference": -0.0413, "mean_absolute_difference_as_percent_of_the_mean_size": 2.4, "mean_absolute_difference_in_changes_between_members_as_percent_of_their_mean_size": 21.8}, "one-shot HSE06 against r²SCAN+rVV10": {"on_each_member's_sign": {"agree": 3, "disagree": 0}, "on_each_pair's_order": {"agree": 3, "disagree": 0}, "mean_difference": -0.335, "mean_absolute_difference_as_percent_of_the_mean_size": 19.8, "mean_absolute_difference_in_changes_between_members_as_percent_of_their_mean_size": 31.1}, "HSE06 against r²SCAN+rVV10": {"on_each_member's_sign": {"agree": 3, "disagree": 0}, "on_each_pair's_order": {"agree": 3, "disagree": 0}, "mean_difference": -0.336, "mean_absolute_difference_as_percent_of_the_mean_size": 19.8, "mean_absolute_difference_in_changes_between_members_as_percent_of_their_mean_size": 32.6}}}, {"quantity": "the film's energy over the compound's usual crystal, in meV per cation", "methods_and_checks": ["Single points, in VASP unless another code is named, on r²SCAN+rVV10 structures that the learned potential PET-MAD searched, at 0 K with static nuclei. One-shot HSE06 is HSE06's energy and levels on r²SCAN+rVV10's orbitals, without self-consistency. r²SCAN+rVV10's bare surface energies, as means over Wulff shapes, against 17 measured on oxides, nearly all by calorimetry on powders: 28% off on average (our mark is 25%), and 7 are too large in size; the changes between them are 79% off (mark 50%), and 37 of 49 go the right way. This missed our marks. The measurements disagree too: monoclinic ZrO2 has 3.45 J/m² by its heat of solution (Radha et al., 2009), and 1.93 by that of adsorbing water (Drazin and Castro, 2015). r²SCAN+rVV10's shifts of the outer atoms, against 18 from diffraction on TiO2, Al2O3, MgO and ZnO: 64% off on average (our mark is 40%), and 12 are too large in size; 16 of 18 have the right sign. This missed our marks. A search with twice the effort, from another seed, found a lower form, by over 0.02 J/m², in 0 of 40 bare films that keep their phase. The largest gain was 0.00 J/m², or 0% of their mean surface energy. The records give the forms so found, but a film with no such start may have missed as much."], "members": [{"member": "HfO2", "r²SCAN+rVV10": 492.0, "r²SCAN": 428.4, "PBEsol": 405.1, "LDA": 474.9, "one-shot HSE06": 391.3, "HSE06": 390.9}, {"member": "ZrO2", "r²SCAN+rVV10": 446.5, "r²SCAN": 386.7, "PBEsol": 371.0, "LDA": 440.7, "one-shot HSE06": 361.1, "HSE06": 361.3}, {"member": "Hf0.5Zr0.5O2", "r²SCAN+rVV10": 466.3, "r²SCAN": 404.6, "PBEsol": 385.7, "LDA": 455.4, "one-shot HSE06": 374.5, "HSE06": 374.4}], "agreement": {"margin": 3.0, "all methods": {"on_each_member's_sign": {"agree": 3, "disagree": 0}, "on_each_pair's_order": {"agree": 3, "disagree": 0}}, "r²SCAN against r²SCAN+rVV10": {"on_each_member's_sign": {"agree": 3, "disagree": 0}, "on_each_pair's_order": {"agree": 3, "disagree": 0}, "mean_difference": -61.7, "mean_absolute_difference_as_percent_of_the_mean_size": 13.2, "mean_absolute_difference_in_changes_between_members_as_percent_of_their_mean_size": 8.4}, "PBEsol against r²SCAN+rVV10": {"on_each_member's_sign": {"agree": 3, "disagree": 0}, "on_each_pair's_order": {"agree": 3, "disagree": 0}, "mean_difference": -81.0, "mean_absolute_difference_as_percent_of_the_mean_size": 17.3, "mean_absolute_difference_in_changes_between_members_as_percent_of_their_mean_size": 25.1}, "LDA against r²SCAN+rVV10": {"on_each_member's_sign": {"agree": 3, "disagree": 0}, "on_each_pair's_order": {"agree": 3, "disagree": 0}, "mean_difference": -11.3, "mean_absolute_difference_as_percent_of_the_mean_size": 2.4, "mean_absolute_difference_in_changes_between_members_as_percent_of_their_mean_size": 24.8}, "one-shot HSE06 against r²SCAN+rVV10": {"on_each_member's_sign": {"agree": 3, "disagree": 0}, "on_each_pair's_order": {"agree": 3, "disagree": 0}, "mean_difference": -92.6, "mean_absolute_difference_as_percent_of_the_mean_size": 19.8, "mean_absolute_difference_in_changes_between_members_as_percent_of_their_mean_size": 33.6}, "HSE06 against r²SCAN+rVV10": {"on_each_member's_sign": {"agree": 3, "disagree": 0}, "on_each_pair's_order": {"agree": 3, "disagree": 0}, "mean_difference": -92.7, "mean_absolute_difference_as_percent_of_the_mean_size": 19.8, "mean_absolute_difference_in_changes_between_members_as_percent_of_their_mean_size": 34.9}}}, {"quantity": "the film's gap, in eV", "methods_and_checks": ["Single points, in VASP unless another code is named, on r²SCAN+rVV10 structures that the learned potential PET-MAD searched, at 0 K with static nuclei. One-shot HSE06 is HSE06's energy and levels on r²SCAN+rVV10's orbitals, without self-consistency. The crystals' ionisation energies in HSE06, one-shot or self-consistent, against 9 from photoemission on oxides and GaN: 7% off on average (our mark is 10%), and 3 are too large in size; the changes between them are 71% off (mark 50%), and 24 of 27 go the right way. This missed our marks. A search with twice the effort, from another seed, found a lower form, by over 0.02 J/m², in 0 of 40 bare films that keep their phase. The largest gain was 0.00 J/m², or 0% of their mean surface energy. The records give the forms so found, but a film with no such start may have missed as much. One-shot gaps are wider than self-consistent ones by 10% in TiO2, 32% in CeO2, and within 5% of them in our other compounds that had both."], "members": [{"member": "HfO2", "r²SCAN+rVV10": 4.39, "one-shot HSE06": 5.64, "HSE06": 5.54}, {"member": "ZrO2", "r²SCAN+rVV10": 4.01, "one-shot HSE06": 5.22, "HSE06": 5.13}, {"member": "Hf0.5Zr0.5O2", "r²SCAN+rVV10": 4.11, "one-shot HSE06": 5.33, "HSE06": 5.24}], "agreement": {"margin": 0.05, "all methods": {"on_each_member's_sign": {"agree": 3, "disagree": 0}, "on_each_pair's_order": {"agree": 3, "disagree": 0}}, "one-shot HSE06 against r²SCAN+rVV10": {"on_each_member's_sign": {"agree": 3, "disagree": 0}, "on_each_pair's_order": {"agree": 3, "disagree": 0}, "mean_difference": 1.23, "mean_absolute_difference_as_percent_of_the_mean_size": 29.4, "mean_absolute_difference_in_changes_between_members_as_percent_of_their_mean_size": 10.5}, "HSE06 against r²SCAN+rVV10": {"on_each_member's_sign": {"agree": 3, "disagree": 0}, "on_each_pair's_order": {"agree": 3, "disagree": 0}, "mean_difference": 1.13, "mean_absolute_difference_as_percent_of_the_mean_size": 27.2, "mean_absolute_difference_in_changes_between_members_as_percent_of_their_mean_size": 7.9}}}, {"quantity": "the crystal's ionisation energy through the film's faces, as their mean, in eV", "methods_and_checks": ["Single points, in VASP unless another code is named, on r²SCAN+rVV10 structures that the learned potential PET-MAD searched, at 0 K with static nuclei. One-shot HSE06 is HSE06's energy and levels on r²SCAN+rVV10's orbitals, without self-consistency. The crystals' ionisation energies in HSE06, one-shot or self-consistent, against 9 from photoemission on oxides and GaN: 7% off on average (our mark is 10%), and 3 are too large in size; the changes between them are 71% off (mark 50%), and 24 of 27 go the right way. This missed our marks. A search with twice the effort, from another seed, found a lower form, by over 0.02 J/m², in 0 of 40 bare films that keep their phase. The largest gain was 0.00 J/m², or 0% of their mean surface energy. The records give the forms so found, but a film with no such start may have missed as much. One-shot gaps are wider than self-consistent ones by 10% in TiO2, 32% in CeO2, and within 5% of them in our other compounds that had both."], "members": [{"member": "HfO2", "r²SCAN+rVV10": 8.27, "one-shot HSE06": 9.0, "HSE06": 9.02}, {"member": "ZrO2", "r²SCAN+rVV10": 8.08, "one-shot HSE06": 8.81, "HSE06": 8.82}, {"member": "Hf0.5Zr0.5O2", "r²SCAN+rVV10": 8.17, "one-shot HSE06": 8.9, "HSE06": 8.91}], "agreement": {"margin": 0.05, "all methods": {"on_each_member's_sign": {"agree": 3, "disagree": 0}, "on_each_pair's_order": {"agree": 3, "disagree": 0}}, "one-shot HSE06 against r²SCAN+rVV10": {"on_each_member's_sign": {"agree": 3, "disagree": 0}, "on_each_pair's_order": {"agree": 3, "disagree": 0}, "mean_difference": 0.73, "mean_absolute_difference_as_percent_of_the_mean_size": 8.9, "mean_absolute_difference_in_changes_between_members_as_percent_of_their_mean_size": 0.0}, "HSE06 against r²SCAN+rVV10": {"on_each_member's_sign": {"agree": 3, "disagree": 0}, "on_each_pair's_order": {"agree": 3, "disagree": 0}, "mean_difference": 0.743, "mean_absolute_difference_as_percent_of_the_mean_size": 9.1, "mean_absolute_difference_in_changes_between_members_as_percent_of_their_mean_size": 5.3}}}, {"quantity": "the mean surface stress, in N/m", "methods_and_checks": ["Single points, in VASP unless another code is named, on r²SCAN+rVV10 structures that the learned potential PET-MAD searched, at 0 K with static nuclei. One-shot HSE06 is HSE06's energy and levels on r²SCAN+rVV10's orbitals, without self-consistency. It hasn't been checked against measurements. A search with twice the effort, from another seed, found a lower form, by over 0.02 J/m², in 0 of 40 bare films that keep their phase. The largest gain was 0.00 J/m², or 0% of their mean surface energy. The records give the forms so found, but a film with no such start may have missed as much."], "members": [{"member": "HfO2", "r²SCAN+rVV10": 3.06}, {"member": "ZrO2", "r²SCAN+rVV10": 2.76}, {"member": "Hf0.5Zr0.5O2", "r²SCAN+rVV10": 2.86}]}]}